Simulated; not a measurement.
{"formula": "Mn4AlSiC2", "space_group": "P-6m2", "property": "Bader charges", "method": {"name": "r²SCAN, with Bader's analysis of the density", "program": "our DFT code", "known_error": "In our tests on over 100 crystals, our DFT code's and VASP's mean charges of an element differed by 0.01 e in the median, and by about 0.3 e at most, in perchlorates, where our DFT code's match a calculation with all the electrons."}, "notes": ["Sites are numbered by element in the order of the structure's list, and are given only where an element's atoms differ by 0.05 e or more.", "A Bader charge is not an oxidation state: in a salt it's usually smaller, and in an alloy it also counts how the atoms share the space.", "Our own script averages the atoms' charges, and gives any maximum of the density on a bond between two like atoms of a non-metal or metalloid to those atoms.", "Electrons between the atoms, as in an electride, count as an atom's unless the density has a maximum there.", "The remaining notes are on the crystal's structure and ground state.", "r²SCAN can give a metal moments that are too large, or that the real one lacks, and can choose the wrong order."], "structure": {"cell": {"a": 2.841, "c": 12.417}, "sites": [["Mn", "2g", 0, 0, 0.3466], ["Mn", "2h", "1/3", "2/3", 0.1695], ["Al", "1a", 0, 0, 0], ["Si", "1d", "1/3", "2/3", 0.5], ["C", "2i", "2/3", "1/3", 0.2553]], "relaxed_in": "r²SCAN", "starting_structure": "a calculated one from the Open Quantum Materials Database"}, "values": {"mean_charges_e": {"Mn": 0.65, "Al": 0.39, "Si": -0.36, "C": -1.32}, "charges_of_unlike_sites_e": {"Mn1": 0.83, "Mn2": 0.48}, "mean_basin_volumes_Å3": {"Mn": 10.1, "Al": 13.3, "Si": 15.0, "C": 9.0}}, "ground_state": {"method": "r²SCAN", "program": "our DFT code", "energy_above_hull_meV_per_atom": 78, "magnetic_order": "antiferromagnetic"}, "run_times": {"this_property": ["Our DFT code, r²SCAN single point with Bader charges (8 atoms, 1,156 k-points, spin-polarised): 30 s on 16 vCPUs (AMD EPYC)."]}}